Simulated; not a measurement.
{"fragment": "H", "formula": "H", "covered_by": "Br*, 8 in the cell, or 6.4 a nm²", "face": "tetragonal WSi₂(112)", "about": "Part of a network of reactions for the thermal atomic layer deposition of WSi2 on itself. The slab was cut from the crystal at rev-vdW-DF2's lattice (a = 3.226, c = 7.858 Å), and is 8.4 Å thick, with its lowest 57% of atoms held and Si outermost. In rev-vdW-DF2 it had the lowest surface energy of 19 endings of 9 low-index faces that aren't polar, each in its smallest cell, at chemical potentials midway between those of the film's equilibria with its two neighbouring solids. In rev-vdW-DF2's tests of this slab with Cl, CO and an adatom, a finer k-mesh than the energies' moved an energy of adsorption by up to 0.005 eV (0.3%), a wider cell (where the site was the same) by 0.04 eV (2.4%), and more held layers by 0.09 eV (5.5%), where the percentages are of those energies' mean size. Its outer atoms shift off their symmetric places, in patterns that lie within 0.02 eV a cell of one another. The film is taken to be this form of the crystal, though it may grow in another, or be amorphous.", "method": "Plane-wave PAW DFT in our DFT code. rev-vdW-DF2 made the structures and vibrations, from starts that learned potentials proposed, and r²SCAN+rVV10, optB88-vdW and RPBE are single points on those structures. optB88-vdW is close kin to rev-vdW-DF2, so their agreement shows little. RPBE has no dispersion, so it binds large fragments too weakly, to the slab and to each other. A star marks what is adsorbed. Energies are electronic, with no zero-point energy unless they say so. PET-MAD ran with D3 dispersion. The slab is W24Si60, with its lowest 48 atoms held, in a cell of 1.24 nm² by 25 Å, with a dipole correction. Its k-mesh is 2×2 shifted for structures and 3×3 for energies, which are extrapolated from a Gaussian smearing of 0.2 eV. Each energy had a search for lower electronic states. rev-vdW-DF2's also tested for a magnet, and the other methods have spin only where it found one. In a bond or a structure the slab's atoms are marked (s) and the layer's (l), and z is from the slab's highest atom under the layer alone. Atoms count as bonded within 1.22 times the sum of their covalent radii plus 0.1 Å, and hollows of different stacking aren't told apart. Wavenumbers are with the slab held still, so by the reduced mass the stretch of a bond to one of its atoms is too low, by up to about half where that atom is much the lighter. The layer is held still too, so the stretch of a heavy atom's bond to one of its light atoms can be several times too low. The layer's copies are spectators, and whatever the equation names is added to them. Every structure has that same count, which stay whole on the slab but are arranged anew, and its energy is taken against the layer alone, as its own search arranged it, which needn't be the lowest way. What is added can squeeze the spectators into the rest of a small cell, which can cost more than on a wide face at this coverage. Only a metal atom that is added, bare or in a complex, may bond to spectators, and not if one of its ligands is their like. Any other bond to one counts as another species, and so as another step. Whether such a layer would form, or last at a process's temperature, isn't tested here.", "the_layer_alone_in_rev-vdW-DF2": {"copies_by_their_bonds": {"Br to 1 Si": 6, "Br to 1 Si and 1 W": 2}, "it_rebuilds_the_face": "It moves atoms of the slab by up to about 0.9 Å."}, "known_errors": ["Against 9 binding energies of H, O and small molecules on Ru, Rh and Ir, derived from measurements, the mean absolute error was 0.33 eV (29% of the mean size) in rev-vdW-DF2, 0.49 (43%) in r²SCAN+rVV10, 0.33 (29%) in optB88-vdW and 0.29 (25%) in RPBE. In rev-vdW-DF2, all of them were too strong. RPBE's error is mostly that of NH₃ and two alkanes, which it binds too weakly or not at all. In rev-vdW-DF2, 7 differences between them of over 0.2 eV (0.61 on average) were 25% off, and 100% had the right sign. So rev-vdW-DF2 missed our pass mark (0.2 eV and 25%, with differences under 50% off and 85% right in sign). Trends between faces are barely tested. No measured case had a halogen, a precursor or a large ligand, or was on Mo or a compound.", "That check is of clean faces. Among spectators only two values were checked, water's binding among O on Ru and CO's barrier to burning among O on Rh (with 0.44 of a layer, against the measured 0.5), and the mean absolute error was 0.18 eV (20% of the mean size) in rev-vdW-DF2, 0.33 (37%) in r²SCAN+rVV10, 0.18 (21%) in optB88-vdW and 0.27 (30%) in RPBE. These are too few for a pass.", "A lower arrangement may exist. A fragment that is no step's reactant has seldom had such a start.", "Of 161 random states and tops on covered faces, a search twice as long from another seed found one lower by over 0.1 eV for 29 (18%), by 1.12 eV at most, and only a higher one for 25. It found one for 1 of the 2 that had none.", "In 14 random cases with no spin in the narrower cells, VASP's r²SCAN+rVV10 gave the saddles' heights over their two ends within 0.008 eV of this program's on average (1.0% of their mean size), and 0.04 eV at worst."], "search": "The learned potential PET-MAD relaxed 124 starts, and then 64 changes to the lowest. Some were set aside, as it bonded to a spectator (7 starts); one of the slab's atoms left its site (2 starts); a spectator rose out of contact with the slab (1 start). Another learned potential relaxed the lowest again. DFT relaxed 5 of the proposed structures.", "reaction": "0.5 H2(g) → H*", "its_energy_eV": {"covered": {"rev-vdW-DF2": -0.16, "r²SCAN+rVV10": -0.24, "optB88-vdW": -0.11, "RPBE": -0.02, "range": "0.22 eV, 166% of their mean size (0.13 eV without RPBE)", "signs": "too near zero to tell"}, "clean": {"rev-vdW-DF2": -0.57, "r²SCAN+rVV10": -0.68, "optB88-vdW": -0.58, "RPBE": -0.52}}, "rise_from_the_clean_face_eV": {"rev-vdW-DF2": 0.42, "r²SCAN+rVV10": 0.44, "optB88-vdW": 0.47, "RPBE": 0.5, "range": "0.08 eV, 17% of their mean size (0.05 eV without RPBE)", "signs": "agree"}, "in_rev-vdW-DF2": {"bonded": "H to 1 W", "bonded_on_the_clean_face": "H to 1 Si", "bonds_to_the_slab_Å": {"H1–W(s)": [1.75]}, "bader_charge_e": -0.29, "work_function_eV": {"the_layer_alone": 5.25, "with_it": 5.25}, "wavenumbers_cm-1": "387 553 1846", "to_the_nearest_spectators_Å": ["H1–Br(l) 2.72", "H1–Br(l) 3.14", "H1–Br(l) 4.81"], "structure_Å": "H1 0.00 0.00 0.39; W(s) 0.25 0.11 -1.33; Br(l) -1.53 -1.35 2.18; Br(l) 1.57 2.03 2.20; Br(l) 2.77 -3.88 1.07"}, "notes_on_the_results": {"doubts": ["H*, with the layer, moves an atom of the slab by about 1.59 Å, so it doesn't simply lie on the face as that was cut."]}, "run_times": ["a search for a fragment's layers with the learned potential PET-MAD (100 atoms): 1,198 s on 16 vCPUs (AMD EPYC).", "anneals by molecular dynamics, and relaxations with a learned potential, and not DFT (92 atoms): 98 s on one shared H100.", "relaxations with a learned potential, and not DFT, 2 runs (92 to 93 atoms): 1 to 2 s each on one shared H100.", "rev-vdW-DF2 relaxation of a slab in our DFT code, 10 runs (92 to 93 atoms): 66 to 182 s each on 16 vCPUs (AMD EPYC, Intel Xeon).", "rev-vdW-DF2 single point on a slab in our DFT code, with a search for lower electronic states, 6 runs (92 to 93 atoms): 23 to 588 s each on 16 vCPUs (AMD EPYC, Intel Xeon).", "a search for a fragment's poses with the learned potential PET-MAD (85 atoms): 98 s on 16 vCPUs (AMD EPYC).", "a search for a fragment's poses among spectators with the learned potential PET-MAD (93 atoms): 376 s on 16 vCPUs (Intel Xeon).", "r²SCAN+rVV10 single point on a slab in our DFT code, with a search for lower electronic states, 3 runs (92 to 93 atoms): 102 to 150 s each on 16 vCPUs (AMD EPYC).", "optB88-vdW single point on a slab in our DFT code, with a search for lower electronic states, 3 runs (92 to 93 atoms): 45 to 99 s each on 16 vCPUs (AMD EPYC, Intel Xeon).", "RPBE single point on a slab in our DFT code, with a search for lower electronic states, 3 runs (92 to 93 atoms): 33 to 103 s each on 16 vCPUs (AMD EPYC, Intel Xeon).", "rev-vdW-DF2 force constants of an adsorbate by finite differences in our DFT code (93 atoms): 193 s on 16 vCPUs (Intel Xeon)."]}